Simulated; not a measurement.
{"material": "amorphous C₈₅Si₁₅ at 2.808 g/cm³", "nominal_atomic_percent": {"C": 85.0, "Si": 15.0}, "how_its_cells_were_made": "Learned potentials (NEPs) cooled 6 melts of about 100 atoms (starting temperature 4700 to 5000 K) at 160 to 690 K/ps, at the stated density. Of several coolings of each, the amorphous one of lowest energy was annealed by the learned potential PET-MAD. The amorphous ones were 5 from NEP89. VASP, in r²SCAN+rVV10 without spin, then relaxed each glass's atoms at 0 K. Springs hindered gas molecules from forming while it was hot. The density is an input. So fast a quench leaves far more dangling bonds than a real film has, and the composition may really crystallise or unmix.", "remarks": ["Some of these results are doubtful; see the notes after them."], "cells": 5, "density": {"method": "It's an input.", "g_per_cm3": 2.81}, "pressure": {"method": "The static pressure at that density, in r²SCAN+rVV10 by our DFT code.", "known_error": "It was within 1.5 GPa of VASP's in 19 films. It depends on the quench, and isn't a prediction of a deposited film's stress.", "gpa": 2.3}, "thermal_conductivity": {"method": "Calculated by the harmonic theory of Allen and Feldman, in r²SCAN+rVV10 without spin, by our plane-wave PAW DFT code. That relaxed each cell's atoms again at its volume, to 0.003 eV/Å, and found its force constants by perturbation theory, at 500 eV and the k-point (¼, ¼, ¼). They were interpolated to 4×4×4 wavevectors. The long-ranged forces of the Born charges are left out in every cell, where the filled and empty levels at that k-point, which may be a defect's, lie within 0.5 eV, and the levels there are smeared by 0.05 eV. A mode's diffusivity sums its couplings to the others by the heat flux, and we gave that sum's delta function a Gaussian's standard deviation of 2.4 to 2.5 meV, which is four spacings of the lower half of the modes. The modes have Bose–Einstein statistics, and the structure is frozen at every temperature. Anharmonicity, the long free paths of sound waves, any electrons' heat and a film's interfaces are left out.", "known_error": "It failed its check, and can read far too low. For 17 films of silicon nitride, silicon and carbon at room temperature, it gave a median 0.7 of the measured value, and 0.4 to 1.0 for eight in ten. It told them apart no better than one constant does. Hydrogenated silicon came out at a third of the measured value, and a bulk diamond-like carbon at under a tenth. Three carbon films read 0.8 to 1.5 at room temperature, and 0.4 to 0.9 at 100 K.", "numerical_tests": "In tests on ten networks' cells, more k-points moved the value at 300 K by 1% or less, and the Born charges' forces by up to 3%. Twice the atoms raised silicon's by 11%. VASP's force constants, with our own sum, agreed within about 1% in one cell.", "cautions": ["Some of these results are doubtful; see the notes after them."], "at_300_k_w_per_m_k": 1.47, "its_standard_error_over_the_cells": 0.03, "by_cell_at_300_k_w_per_m_k": {"1": 1.56, "2": 1.43, "3": 1.49, "4": 1.43, "5": 1.42}, "thermal_diffusivity_at_300_k_mm2_per_s": 0.716, "by_temperature_w_per_m_k": {"100 K": 0.432, "150 K": 0.752, "200 K": 1.04, "250 K": 1.28, "300 K": 1.47, "400 K": 1.74, "500 K": 1.91, "600 K": 2.02}, "notes_on_the_results": {"cautions": ["In cells 1 and 4, halving or doubling the Gaussian changes the value at 300 K by 11 to 12%.", "In every cell, halving or doubling the Gaussian changes the value at 100 K by 20 to 33%."]}}, "minimum_thermal_conductivity": {"method": "Cahill and Pohl's formula, for comparison, with the speeds of sound from Voigt's averages of VASP's r²SCAN+rVV10 elastic constants. For those a learned potential proposed how the ions follow a strain.", "known_error": "For 17 films, the value at 300 K was a median 0.75 of the measured one, and 0.55 to 1.5 for eight in ten. It told them apart no better than one constant does.", "longitudinal_and_transverse_speeds_km_per_s": [12.4, 7.37], "at_300_k_w_per_m_k": 1.8, "at_high_temperature_w_per_m_k": 3.6}, "thermodynamics": {"method": "Our harmonic sums over the same r²SCAN+rVV10 modes of our DFT code, at constant volume.", "known_error": "They weren't checked against measurements. They leave out anharmonicity, expansion, the glass transition and the configurational entropy.", "heat_capacity_j_per_g_k": {"100 K": 0.122, "150 K": 0.269, "200 K": 0.429, "250 K": 0.585, "300 K": 0.729, "400 K": 0.969, "500 K": 1.15, "600 K": 1.28}, "vibrational_entropy_at_300_k_j_per_k_and_mole_of_atoms": 6.56, "zero_point_energy_mev_per_atom": 145.0}, "vibrations": {"method": "Our sums over the same harmonic r²SCAN+rVV10 modes and Allen–Feldman diffusivities of our DFT code, with the cells pooled. A participation ratio is 1 where all atoms share a mode's energy equally.", "known_error": "They weren't checked against measurements. In four cells of various glasses, VASP's wavenumbers agreed within about 5 cm⁻¹ (root mean square). So small a cell describes the lowest band poorly, and overstates a localised mode's participation ratio.", "columns": ["per cent of the modes", "their mean diffusivity in mm²/s", "per cent of the conductivity at 300 K", "their mean participation ratio at Γ"], "by_wavenumber_per_cm": {"0 to 100": [0.3, 5.567, 5.5, null], "100 to 200": [2.8, 1.723, 15.4, 0.24], "200 to 300": [6.8, 0.93, 18.6, 0.28], "300 to 400": [8.7, 0.773, 17.7, 0.33], "400 to 500": [9.1, 0.676, 14.0, 0.42], "500 to 600": [9.0, 0.586, 10.1, 0.47], "600 to 700": [9.3, 0.522, 7.6, 0.46], "700 to 800": [9.5, 0.438, 5.2, 0.43], "800 to 900": [8.1, 0.367, 2.9, 0.34], "900 to 1000": [7.1, 0.301, 1.6, 0.29], "1000 to 1100": [6.5, 0.217, 0.8, 0.27], "1100 to 1200": [6.0, 0.141, 0.4, 0.23], "1200 to 1300": [5.3, 0.092, 0.2, 0.18], "1300 to 1400": [4.3, 0.057, 0.1, 0.12], "1400 to 1500": [3.1, 0.037, 0.0, 0.08], "1500 to 1600": [3.1, 0.019, 0.0, 0.06], "1600 to 1700": [0.8, 0.012, 0.0, 0.04], "1700 to 1800": [0.3, 0.0, 0.0, 0.02]}}, "notes_on_the_results": {"remarks": ["1 of the 6 melts ended with crystallites or stacked layers, and is left out."]}, "run_times": ["r²SCAN+rVV10 relaxation, perturbation theory and Allen–Feldman sums in our DFT code, 5 runs (100 atoms): 282 to 366 s each on 16 vCPUs (AMD EPYC)."]}